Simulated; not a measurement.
{"formula": "Pd4As", "space_group": "P-42_1c", "property": "Bader charges", "method": {"name": "r²SCAN, with Bader's analysis of the density", "program": "our DFT code", "known_error": "In our tests on over 100 crystals, our DFT code's and VASP's mean charges of an element differed by 0.01 e in the median, and by about 0.3 e at most, in perchlorates, where our DFT code's match a calculation with all the electrons."}, "notes": ["A Bader charge is not an oxidation state: in a salt it's usually smaller, and in an alloy it also counts how the atoms share the space.", "Our own script averages the atoms' charges, and gives any maximum of the density on a bond between two like atoms of a non-metal or metalloid to those atoms.", "Electrons between the atoms, as in an electride, count as an atom's unless the density has a maximum there."], "caution": "The crystal's structure or ground state is in some doubt; see the notes after the results.", "values": {"mean_charges_e": {"Pd": -0.06, "As": 0.23}, "mean_basin_volumes_Å3": {"Pd": 16.0, "As": 13.3}}, "structure": {"cell": {"a": 5.209, "c": 5.706}, "sites": [["Pd", "8e", 0.1245, 0.2668, 0.3458], ["As", "2a", 0, 0, 0]], "relaxed_in": "r²SCAN", "starting_structure": "a calculated one from the Alexandria database"}, "ground_state": {"method": "r²SCAN", "program": "our DFT code", "energy_above_hull_meV_per_atom": 11, "magnetic_order": "none"}, "notes_on_the_results": {"notes": ["The remaining notes are on the crystal's structure and ground state.", "Learned potentials relaxed some other structures of this formula and put them higher, and DFT didn't calculate them, so one may still be lower."]}, "run_times": {"this_property": ["Our DFT code, r²SCAN single point with Bader charges (10 atoms, 588 k-points): 47 s on 4 vCPUs (AMD EPYC)."]}}